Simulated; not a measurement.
{"material": "amorphous Si₄₀Hf₃₁Zr₂₉ oxide", "family": "amorphous high-κ oxides", "design": {"base": "Hf", "second": "Zr", "second_percent": 29, "third": "Si", "third_percent": 40, "fourth": null, "fourth_percent": 0, "nitrogen": 0}, "nominal_atomic_percent": {"Hf": 10.33, "O": 66.67, "Si": 13.33, "Zr": 9.67}, "method": "One cell of this glass, which learned potentials quenched from the melt and DFT then relaxed. One cell's values scatter about the glass's. Springs kept the hot anions from pairing. So fast a quench leaves more disorder than a real glass has, and the composition may really crystallise or unmix. VASP then calculated the cells in r²SCAN+rVV10 at one k-point, without spin. A cell counts as relaxed if no force is over 0.15 eV/Å. A learned potential proposes how the ions follow a strain or a field, and directions in which it slides are pinned. That can leave one cell's modulus a fifth too high. The moduli are Voigt's averages, an upper bound. Neighbours are counted within 1.32 times the cation's usual distance to its three nearest anions, and their means are over the cations. The mean bond length averages each kind of bond's median. The formation energy is from the elements' crystals and molecules, whose runs had their own cutoff and k-meshes, with no correction. The electrons' responses are plain r²SCAN's. The spectrum is of independent electrons on a finer mesh, with the empty bands raised by HSE06's shift. Tauc's line is fitted where α is 30,000 to 200,000 per cm, and no gap is given where it ends well below the cells' lowest transitions. The index is at 633 nm, from ε∞ in a finite field, with that spectrum's dispersion.", "check_against_measurements": {"summary": "Against measurements on dense films and bulk glasses of oxides and oxynitrides, this method's mean error, and its root-mean-square error in a change, were: density 1% low and 5% (45 cases); Young's modulus 18% low and 21% (29 cases); index 1% high and 3% (34 cases); dielectric constant κ 3% low and 37% (76 cases); Tauc gap 13% low and 23% (31 cases, and 1 with no value). Over amorphous materials of all sorts, they were 1% high and 2% for 50 bond lengths, and 1% high and 13% for 53 coordination numbers. No formation energy or thermal conductivity was compared.", "properties": {"density": {"bar": "met", "least_change_taken_as_resolved": "12%"}, "Young's modulus": {"bar": "missed, with an error in a change of 21% (23% among films), against a bar of 11% and 64% for predicting no change", "least_change_taken_as_resolved": "26%"}, "refractive index": {"bar": "missed, with an error in a change of 4.1% among films, against a bar of 3.5% and 19% for predicting no change", "least_change_taken_as_resolved": "7%"}, "dielectric constant κ": {"bar": "missed, with an error in a change of 37% (45% among films), against a bar of 15% and 90% for predicting no change", "least_change_taken_as_resolved": "57%"}, "Tauc gap": {"bar": "missed, with an error in a change of 23%, against a bar of 9% and 39% for predicting no change", "least_change_taken_as_resolved": "26%"}, "mean bond length": {"bar": "missed, with an error in a change of 2.7% among films, against a bar of 2% and 22% for predicting no change", "least_change_taken_as_resolved": "4%"}, "mean coordination number": {"bar": "missed, with an error in a change of 13% (15% among films), against a bar of 10% and 69% for predicting no change", "least_change_taken_as_resolved": "17%"}}}, "atoms_in_the_cell": {"Hf": 10, "O": 64, "Si": 13, "Zr": 9}, "density_g_per_cm3": 5.404, "youngs_modulus_gpa": 112.935, "mean_coordination": 5.281, "mean_bond_length_angstrom": 1.962, "formation_energy_ev_per_atom": -3.375, "static_dielectric_constant": 11.68, "refractive_index": 1.879, "tauc_gap_ev": 5.588, "bulk_modulus_gpa": 93.694, "shear_modulus_gpa": 43.466, "electronic_dielectric_constant": 3.445, "hse06_gap_between_levels_at_gamma_ev": 5.669, "failures": [], "structure_from_the_learned_potential": {"cubic_cell_side_angstrom": 10.72, "positions_angstrom": {"Hf": [[7.598, 3.166, 7.966], [0.944, 4.716, 2.995], [2.478, 3.418, 6.283], [1.857, 6.741, 7.502], [0.987, 2.142, 8.893], [9.973, 1.358, 6.093], [7.216, 6.458, 4.829], [4.778, 0.556, 2.762], [7.063, 8.886, 2.847], [9.843, 3.323, 0.641]], "O": [[8.771, 3.349, 9.617], [2.877, 3.09, 8.388], [5.459, 10.557, 6.228], [0.221, 10.022, 6.874], [6.088, 0.718, 1.111], [1.276, 6.447, 3.833], [1.889, 8.641, 0.561], [5.655, 6.265, 6.084], [7.24, 7.784, 8.793], [8.819, 9.533, 9.99], [9.107, 6.7, 5.377], [3.557, 0.428, 4.362], [4.594, 4.278, 4.549], [2.155, 7.826, 5.839], [7.558, 8.477, 4.773], [4.313, 7.428, 0.562], [6.933, 1.193, 9.304], [0.543, 1.023, 4.597], [1.753, 0.357, 8.906], [3.918, 2.062, 6.247], [3.0, 0.147, 1.775], [0.664, 10.404, 2.242], [10.344, 9.092, 4.33], [7.58, 4.514, 4.678], [5.556, 3.898, 8.349], [9.27, 3.271, 6.711], [1.935, 3.456, 4.328], [3.741, 4.546, 10.214], [0.56, 2.82, 2.162], [3.869, 6.781, 4.208], [6.709, 0.254, 4.069], [2.398, 8.711, 3.214], [8.518, 3.549, 2.41], [9.423, 7.037, 10.16], [7.816, 5.204, 7.53], [1.963, 8.617, 8.441], [4.223, 7.14, 8.471], [0.964, 4.868, 7.13], [2.054, 5.457, 1.346], [7.046, 1.875, 6.481], [8.563, 1.665, 0.891], [5.227, 9.344, 2.67], [5.973, 2.415, 3.182], [10.692, 1.581, 10.538], [7.269, 8.043, 0.811], [5.129, 4.684, 2.032], [8.825, 2.093, 4.365], [8.4, 10.505, 6.13], [1.006, 2.188, 6.836], [4.606, 2.039, 10.068], [1.048, 3.818, 10.227], [2.922, 10.327, 6.739], [8.695, 10.229, 2.556], [10.272, 5.247, 1.458], [9.8, 1.288, 8.164], [10.175, 8.149, 1.921], [3.631, 2.509, 2.622], [4.849, 10.122, 9.856], [10.57, 7.191, 7.266], [10.149, 4.47, 4.437], [3.27, 5.367, 6.468], [6.503, 5.62, 10.217], [1.712, 6.284, 9.682], [6.723, 6.836, 2.968]], "Si": [[4.802, 3.55, 3.082], [2.062, 9.548, 1.882], [5.632, 0.781, 10.232], [2.388, 7.509, 4.284], [8.149, 8.065, 10.127], [4.263, 3.357, 9.207], [1.65, 10.03, 7.675], [3.98, 0.491, 5.942], [6.902, 0.44, 5.748], [2.205, 4.948, 10.532], [10.131, 9.493, 2.792], [8.784, 3.712, 4.015], [4.339, 5.695, 5.302]], "Zr": [[3.629, 8.518, 9.827], [7.758, 1.538, 2.637], [0.275, 6.948, 0.583], [8.919, 0.744, 9.84], [5.785, 6.331, 1.146], [6.09, 6.189, 8.396], [1.735, 1.576, 3.21], [9.777, 5.244, 6.602], [9.539, 8.651, 6.015]]}}, "structure_relaxed_by_dft": {"cubic_cell_side_angstrom": 10.707, "positions_angstrom": {"Hf": [[7.599, 3.145, 7.956], [0.937, 4.708, 3.009], [2.477, 3.411, 6.279], [1.855, 6.73, 7.505], [0.97, 2.16, 8.875], [9.962, 1.351, 6.082], [7.202, 6.464, 4.817], [4.778, 0.553, 2.758], [7.063, 8.878, 2.821], [9.837, 3.328, 0.649]], "O": [[8.791, 3.347, 9.597], [2.874, 3.087, 8.378], [5.457, 10.522, 6.219], [0.211, 10.024, 6.864], [6.104, 0.718, 1.111], [1.277, 6.442, 3.835], [1.878, 8.628, 0.55], [5.65, 6.246, 6.087], [7.228, 7.775, 8.763], [8.831, 9.51, 9.967], [9.089, 6.685, 5.371], [3.558, 0.429, 4.357], [4.572, 4.267, 4.554], [2.146, 7.824, 5.842], [7.553, 8.473, 4.76], [4.298, 7.44, 0.559], [6.944, 1.21, 9.293], [0.532, 1.019, 4.578], [1.749, 0.375, 8.888], [3.918, 2.051, 6.25], [3.014, 0.142, 1.756], [0.67, 10.394, 2.231], [10.354, 9.078, 4.327], [7.551, 4.513, 4.68], [5.551, 3.89, 8.34], [9.255, 3.267, 6.686], [1.932, 3.44, 4.321], [3.743, 4.539, 10.212], [0.553, 2.816, 2.159], [3.869, 6.784, 4.214], [6.697, 0.253, 4.055], [2.397, 8.708, 3.207], [8.503, 3.545, 2.421], [9.401, 7.004, 10.143], [7.802, 5.188, 7.535], [1.932, 8.605, 8.442], [4.197, 7.13, 8.447], [0.964, 4.849, 7.141], [2.045, 5.455, 1.359], [7.032, 1.867, 6.467], [8.565, 1.668, 0.889], [5.224, 9.323, 2.655], [5.961, 2.417, 3.186], [10.689, 1.574, 10.528], [7.251, 8.049, 0.791], [5.109, 4.692, 2.039], [8.811, 2.084, 4.368], [8.39, 10.483, 6.119], [1.003, 2.187, 6.815], [4.608, 2.035, 10.067], [1.053, 3.814, 10.23], [2.922, 10.296, 6.738], [8.693, 10.228, 2.565], [10.252, 5.244, 1.475], [9.77, 1.308, 8.15], [10.143, 8.137, 1.92], [3.621, 2.506, 2.6], [4.87, 10.109, 9.835], [10.553, 7.183, 7.263], [10.13, 4.467, 4.437], [3.253, 5.366, 6.465], [6.489, 5.613, 10.206], [1.715, 6.274, 9.669], [6.742, 6.83, 2.946]], "Si": [[4.787, 3.546, 3.08], [2.069, 9.536, 1.867], [5.644, 0.784, 10.218], [2.386, 7.512, 4.286], [8.14, 8.051, 10.099], [4.261, 3.349, 9.2], [1.639, 10.02, 7.667], [3.978, 0.477, 5.94], [6.896, 0.43, 5.733], [2.208, 4.947, 10.532], [10.127, 9.484, 2.793], [8.763, 3.706, 4.032], [4.329, 5.688, 5.305]], "Zr": [[3.622, 8.52, 9.802], [7.745, 1.54, 2.625], [0.268, 6.939, 0.582], [8.928, 0.736, 9.835], [5.767, 6.33, 1.145], [6.079, 6.173, 8.375], [1.735, 1.571, 3.197], [9.761, 5.242, 6.613], [9.528, 8.633, 6.008]]}}, "run_times": ["melt and quench on the learned potential PET-MAD-S 1.6 (with VASP's single points, to correct its pressure), 6 runs (96 to 102 atoms): 5,330 to 8,624 s each on 4 vCPUs (AMD EPYC).", "r²SCAN+rVV10 relaxation in VASP, 6 runs (96 to 102 atoms): 394 to 702 s each on 16 vCPUs (AMD EPYC).", "r²SCAN response to a field in VASP, 4 runs (96 to 99 atoms): 677 to 2,765 s each on 16 vCPUs (AMD EPYC, Intel Xeon).", "r²SCAN+rVV10 force constants in VASP, 4 runs (96 to 99 atoms): 573 to 814 s each on 16 vCPUs (AMD EPYC, Intel Xeon).", "r²SCAN+rVV10 elastic constants in VASP, 6 runs (96 to 102 atoms): 546 to 1,934 s each on 16 vCPUs (AMD EPYC, Intel Xeon).", "HSE06 levels in VASP, 4 runs (96 to 99 atoms): 173 to 276 s each on 16 vCPUs (AMD EPYC, Intel Xeon).", "r²SCAN optical spectrum in VASP, 4 runs (96 to 99 atoms): 380 to 894 s each on 16 vCPUs (AMD EPYC, Intel Xeon)."]}